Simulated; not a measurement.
{"formula": "RbCdP", "space_group": "P-6m2", "property": "relaxed structure and formation energy", "method": {"name": "r²SCAN+rVV10", "program": "dft"}, "notes": ["A learned potential took the relaxation's first steps, and DFT finished it. No distortion of lower symmetry was looked for, except any that an order of spins or orbitals brings, so the crystal may be unstable against one.", "The hull is built from a list of measured and predicted phases of these elements, in the same method. Most of those were relaxed by a learned potential and then loosely by DFT, which in a few left the potential's cell as it was.", "The formation energy is relative to bcc Rb, hcp Cd and black P (measured enthalpies usually start from red P or else from white P, which lies higher)."], "caution": "Some of these results are doubtful; see the notes after them.", "structure": {"cell": {"a": 4.389, "c": 5.318}, "sites": [["Rb", "1a", 0, 0, 0], ["Cd", "1d", "1/3", "2/3", 0.5], ["P", "1f", "2/3", "1/3", 0.5]], "relaxed_in": "r²SCAN+rVV10", "before_relaxation": {"source": "a calculated one from the Alexandria database", "space_group": "P-6m2", "cell": {"a": 4.446, "c": 5.471}, "sites": [["Rb", "1a", 0, 0, 0], ["Cd", "1d", "1/3", "2/3", 0.5], ["P", "1f", "2/3", "1/3", 0.5]]}}, "values": {"formation_energy_eV_per_atom": -0.444, "energy_above_hull_meV_per_atom": 22, "cohesive_energy_eV_per_atom": 2.35, "band_gap_eV": 0.53, "gap_is_direct": false, "least_direct_gap_eV": 0.63, "density_g_per_cm3": 4.28, "volume_Å3_per_atom": 29.57, "magnetic_order": "none", "dimensions_of_bonding": 3, "is_polar": false, "nearest_neighbours_Å": {"Cd–P": 2.53, "Rb–Cd": 3.67}, "neighbours": {"Rb": "6 Cd at 3.67 Å, 6 P at 3.67 Å and 6 Rb at 4.39 Å [RbP₆ trigonal prism]", "Cd": "3 P at 2.53 Å and 6 Rb at 3.67 Å [CdP₃ trigonal plane]", "P": "3 Cd at 2.53 Å and 6 Rb at 3.67 Å [PCd₃Rb₆ tricapped trigonal prism]"}, "lowest_mixture_of_other_formulas": [{"formula": "Rb2Cd5P4", "space_group": "Cmcm", "share_of_atoms": 0.611, "formation_energy_eV_per_atom": -0.35, "structure_is_by_analogy": true}, {"formula": "Rb4CdP2", "space_group": "R-3m", "share_of_atoms": 0.389, "formation_energy_eV_per_atom": -0.434, "structure_is_by_analogy": true}], "energy_above_that_mixture_meV_per_atom": -61}, "notes_on_the_results": {"notes": ["With a gap as narrow as this crystal's, r²SCAN+rVV10 can put the wrong valley lowest, as it does in Ge.", "Through its 3 P, Cd shares corners with 6 Cd (Cd–P–Cd 120°). That count leaves out Rb.", "The crystal lies 22 meV per atom above another structure of this formula, one from Alexandria in space group P4/nmm. That structure has a formation energy of −0.465 eV per atom and 27.2 Å³ per atom, and is listed with 6 atoms in its primitive cell. On its own mesh of k-points, that structure's gap is 0.9 eV in r²SCAN+rVV10 (a full calculation, which looks between those k-points, may find it up to 1 eV narrower, or closed).", "No moments survive from a start with parallel spins.", "The band gap is indirect, from A to Γ. The least direct gap lies at Γ.", "At its size, the gap in r²SCAN+rVV10 is typically 20 to 40% too narrow, by our tests, and can be under half the real one."], "on_the_method": {"known_error": "On compounds with a large volume per atom in our tests, it missed measured formation enthalpies by 0.06 eV per atom and volumes by 1.7% on average. Its competing phases and elements may have used any of our builds. Put on one zero, their energies agreed within 0.13 meV per atom in nine of ten, but about one magnetic run in fifty ended in another state."}}, "run_times": {"relaxation_and_ground_state": ["The learned potential PET-MAD, first guess at the structure, which DFT may not use (3 atoms): 10 s on 4 vCPUs (AMD EPYC).", "r²SCAN+rVV10 single point, 3 runs (3 atoms): from 7 s (135 k-points, spin-polarised) to 9 s (800 k-points) on 4 vCPUs (Intel Xeon), summing to 24 s.", "r²SCAN+rVV10 relaxation (3 atoms, 294 k-points, 5 steps): 10 s on 4 vCPUs (Intel Xeon).", "r²SCAN+rVV10 single point with band energies, 2 runs (3 atoms, 294 k-points): 18 s (bands at 6 k-points) and 25 s (bands at 115 k-points) on 4 vCPUs (Intel Xeon).", "Together these used 5.8 vCPU-minutes."]}}